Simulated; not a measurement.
{"formula": "K4U3Si4O17", "space_group": "C2/m", "property": "band gap", "method": {"name": "HSE06, without phonons or spin–orbit coupling", "program": "dft", "known_error": "We have no test on such magnets, and in our tests on four magnetic dioxides of actinides HSE06 missed the measured gap by 0.3 eV on average."}, "notes": ["Whether the gap is direct is judged in the zone of the magnetic cell, which is twice as large as the crystal's primitive cell and folds its bands.", "Spin–orbit coupling, which is left out, splits a partly filled f shell, and may change this gap markedly.", "The remaining notes are on the crystal's structure and ground state.", "The ground state's moments on uranium are the spins alone, without the orbital moments that spin–orbit coupling brings. The real moments on uranium, and their order, may be quite different, or they may vanish.", "r²SCAN+U can choose the wrong magnetic order, or give one to a crystal that really has none."], "caution": "The crystal's structure or ground state is in some doubt; see the notes after the results.", "structure": {"cell": {"a": 11.471, "b": 7.547, "c": 11.619, "beta": 107.92}, "sites": [["K", "4i", 0.2856, 0, 0.4742], ["K", "4i", 0.3385, 0, 0.0539], ["U", "2a", 0, 0, 0], ["U", "4i", 0.0604, 0, 0.6877], ["Si", "8j", 0.154, 0.2962, 0.2359], ["O", "2c", 0, 0, 0.5], ["O", "4i", 0.1136, 0, 0.8697], ["O", "4i", 0.3996, 0, 0.7895], ["O", "8j", 0.0818, 0.1996, 0.3187], ["O", "8j", 0.1302, 0.2062, 0.1042], ["O", "8j", 0.202, 0.1997, 0.6849]], "relaxed_in": "r²SCAN+U (U = 1 eV on uranium)", "starting_structure": "a guess, made by putting other elements into another crystal's structure, and relaxing or resizing it with learned potentials"}, "values": {"band_gap_eV": 2.6, "gap_type": "direct", "least_direct_gap_eV": 2.6, "band_gap_with_spin_orbit_eV": null, "sizes_of_the_largest_moments_within_atomic_spheres_μB": {"U": 1.67}}, "ground_state": {"method": "r²SCAN+U", "program": "dft", "energy_above_hull_meV_per_atom": 11, "band_gap_eV": 1.51, "band_gap_with_spin_orbit_eV": 1.14, "magnetic_order": "antiferromagnetic"}, "notes_on_the_results": {"notes": ["HSE06 with spin–orbit coupling isn't set up here for magnets. The change that the coupling makes in r²SCAN+U would leave a gap of 2.23 eV, but what it does to this partly filled shell there needn't hold in HSE06.", "The remaining notes are on the crystal's structure and ground state.", "The ground state's band edges weren't searched for again with spin–orbit coupling, so its gap with that may be too wide."]}, "run_times": {"this_property": ["HSE06 single point with band energies, 2 runs (56 atoms, 9 k-points, bands at 5 k-points, spin-polarised): 36 to 37 min each on 32 vCPUs (Intel Xeon).", "PBEsol+U single point, with its SCF unconverged, 2 runs (56 atoms, 6 k-points, spin-polarised): 3.4 to 19 min each on 4 vCPUs.", "PBEsol+U single point (56 atoms, 6 k-points, spin-polarised): 5.5 min on 16 vCPUs (Intel Xeon).", "PBEsol+U single point (56 atoms, 6 k-points, spin-polarised): 86 s on 4 vCPUs (Intel Xeon).", "PBEsol+U search for the lowest filling of the orbitals (56 atoms, 6 k-points, spin-polarised, light settings): 8.3 min on 16 vCPUs (Intel Xeon).", "Together these used 44 vCPU-hours."]}}